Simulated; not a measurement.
{"formula": "La4Cu6MnS10", "space_group": "P-1", "property": "relaxed structure and formation energy", "method": {"name": "r²SCAN", "program": "dft", "known_error": "On compounds other than oxides and halides in our tests, it missed measured formation enthalpies by 0.06 eV per atom and volumes by 1.6% on average. Its competing phases and elements may have used one too. Put on one zero, their energies agreed within 0.13 meV per atom in nine of ten, but about one magnetic run in fifty ended in another state."}, "notes": ["A learned potential took the relaxation's first steps, and DFT finished it. No distortion of lower symmetry was looked for, except any that an order of spins or orbitals brings, so the crystal may be unstable against one.", "The hull is built from a list of measured and predicted phases of these elements, in the same method. Most of those were relaxed by a learned potential and then loosely by DFT, which in a few left the potential's cell as it was.", "In our tests the cohesive energies of 22 transition metals missed by 0.4 eV per atom on average, and a compound carries its elements' errors in proportion.", "A label such as La1 counts that element's sites, in the structure's order.", "Our list of phases has no other structure of this formula, so none was compared.", "Its gap is called direct or indirect in the zone of the magnetic cell, which is twice as large as the crystal's primitive cell and folds its bands.", "r²SCAN can choose the wrong magnetic order, or give one to a crystal that really has none."], "caution": "Some of these results are doubtful; see the notes after them.", "values": {"formation_energy_eV_per_atom": -1.432, "energy_above_hull_meV_per_atom": 6, "cohesive_energy_eV_per_atom": 4.85, "band_gap_eV": 1.77, "gap_is_direct": false, "least_direct_gap_eV": 1.8, "density_g_per_cm3": 5.36, "volume_Å3_per_atom": 19.37, "magnetic_order": "antiferromagnetic", "kind_of_order_is_decided_in_this_method": true, "net_moment_μB_per_formula_unit": 0.0, "dimensions_of_bonding": 3, "is_polar": false, "nearest_neighbours_Å": {"Cu–S": 2.26, "Mn–S": 2.56, "La–S": 2.88}, "neighbours": {"La1": "7 S at 2.88 to 3.11 Å and 4 Cu at 3.27 to 3.44 Å [1 more S at 3.87 Å]", "La2": "7 S at 2.89 to 3.07 Å and 4 Cu at 3.31 to 3.47 Å", "Cu1": "4 S at 2.32 to 2.43 Å, 1 Cu at 2.59 Å and 3 La (1 at 3.36, 1 at 3.37 and 1 at 3.47 Å) [CuS₄ tetrahedron, angles 101 to 116°]", "Cu2": "4 S at 2.26 to 2.38 Å, 1 Cu at 2.54 Å, 3 La (1 at 3.27, 1 at 3.43 and 1 at 3.44 Å) and 1 Mn at 3.34 Å [CuS₄ tetrahedron, angles 98 to 118°; 1 more Cu at 3.10 Å]", "Cu3": "4 S at 2.31 to 2.50 Å, 1 Cu at 2.54 Å, 1 Mn at 3.24 Å and 2 La at 3.31 and 3.33 Å [CuS₄ tetrahedron, angles 101 to 118°]", "Mn": "6 S (2 at 2.56, 2 at 2.62 and 2 at 2.76 Å) [MnS₆ octahedron, angles 85 to 95°]", "S1": "3 Cu (1 at 2.38, 1 at 2.41 and 1 at 2.43 Å), 1 Mn at 2.56 Å and 2 La at 2.92 and 2.95 Å", "S2": "3 Cu (1 at 2.30, 1 at 2.34 and 1 at 2.50 Å) and 3 La (1 at 2.92, 1 at 2.94 and 1 at 3.11 Å)", "S3": "3 Cu (1 at 2.34, 1 at 2.36 and 1 at 2.38 Å), 1 Mn at 2.62 Å and 2 La at 2.91 and 3.03 Å", "S4": "2 Cu at 2.26 and 2.31 Å (113° apart), 1 Mn at 2.76 Å and 3 La (1 at 2.89, 1 at 2.99 and 1 at 3.07 Å)", "S5": "1 Cu at 2.32 Å and 4 La at 2.88 to 2.97 Å"}, "shortest_distances_of_other_pairs_Å": {"La–Mn": 3.85}, "lowest_mixture_of_other_formulas": [{"formula": "LaCuS2", "space_group": "Pnma", "share_of_atoms": 0.762, "formation_energy_eV_per_atom": -1.706, "structure_is_from": "our own calculations"}, {"formula": "Cu3S2", "space_group": "P-42_1m", "share_of_atoms": 0.119, "formation_energy_eV_per_atom": -0.267, "structure_is_by_analogy": true}, {"formula": "MnS", "space_group": "F-43m", "share_of_atoms": 0.095, "formation_energy_eV_per_atom": -1.12, "structure_is_from": "the Materials Project"}, {"formula": "Cu", "share_of_atoms": 0.024}], "energy_above_that_mixture_meV_per_atom": 6}, "measured": ["Measured at an unlisted temperature: a = 6.608 Å, b = 7.325 Å, c = 8.784 Å, α = 83.46°, β = 74.40° and γ = 90.00° (Ijjaali et al., Journal of Solid State Chemistry 172, 127, 2003; COD 1531571). The relaxed volume is the same. In the measured cell, the relaxed fractional coordinates put every atom within 0.08 Å of its measured place.", "Measured: volume 19.36 Å³/atom (diffraction)."], "structure": {"cell": {"a": 6.604, "b": 7.301, "c": 8.822, "alpha": 83.56, "beta": 74.3, "gamma": 89.86}, "sites": [["La", "2i", 0.2234, 0.426, 0.6722], ["La", "2i", 0.4421, 0.0899, 0.2523], ["Cu", "2i", 0.057, 0.8391, 0.5492], ["Cu", "2i", 0.1671, 0.4041, 0.0734], ["Cu", "2i", 0.2764, 0.7039, 0.1543], ["Mn", "1a", 0, 0, 0], ["S", "2i", 0.0293, 0.9142, 0.283], ["S", "2i", 0.1802, 0.4069, 0.3315], ["S", "2i", 0.1804, 0.6924, 0.9187], ["S", "2i", 0.372, 0.2056, 0.9258], ["S", "2i", 0.41, 0.7707, 0.4997]], "relaxed_in": "r²SCAN", "before_relaxation": {"source": "a measured one from the Crystallography Open Database", "space_group": "P-1", "cell": {"a": 6.608, "b": 7.325, "c": 8.784, "alpha": 83.46, "beta": 74.4, "gamma": 90}, "sites": [["La", "2i", 0.2226, 0.4264, 0.6741], ["La", "2i", 0.4391, 0.0902, 0.2543], ["Cu", "2i", 0.0617, 0.8378, 0.5549], ["Cu", "2i", 0.1653, 0.4006, 0.0739], ["Cu", "2i", 0.2822, 0.6996, 0.1607], ["Mn", "1a", 0, 0, 0], ["S", "2i", 0.028, 0.9134, 0.2838], ["S", "2i", 0.182, 0.4085, 0.3344], ["S", "2i", 0.1878, 0.6903, 0.9166], ["S", "2i", 0.3669, 0.199, 0.9267], ["S", "2i", 0.4161, 0.7692, 0.4976]]}}, "notes_on_the_results": {"notes": ["Through its 7 S, La1 shares edges with 5 La, 5 Cu and 1 Mn, and corners with 4 La, 6 Cu and 1 Mn. Through its 7 S, La2 shares edges with 5 La, 5 Cu and 2 Mn, and corners with 4 La and 5 Cu. Through its 4 S, Cu1 shares edges with 4 La and 1 Cu, and corners with 3 La, 4 Cu (Cu–S–Cu 99 to 151°) and 2 Mn. Through its 4 S, Cu2 shares edges with 3 La, 2 Cu and 1 Mn, and corners with 4 La, 3 Cu (Cu–S–Cu 99 to 120°) and 1 Mn. Through its 4 S, Cu3 shares edges with 3 La, 1 Cu and 1 Mn, and corners with 4 La, 5 Cu (Cu–S–Cu 99 to 151°) and 1 Mn. Through its 6 S, Mn shares edges with 6 La and 4 Cu, and corners with 2 La and 8 Cu.", "The formation energy is relative to double hcp La, fcc Cu, antiferromagnetic δ-Mn (lower in r²SCAN than its usual form) and orthorhombic S₈.", "The MnS in the mixture lies 45 meV per atom below its usual form, which is in space group Fm-3m (COD 9008675).", "The relaxed crystal is itself among the listed phases, one from the Materials Project, and the Materials Project or the COD lists a sample in its space group.", "Without a U, the gap in r²SCAN of a compound with moments on an open d shell can be several times too narrow."]}, "run_times": {"relaxation_and_ground_state": ["The learned potential PET-OMat, first guess at the structure, which DFT may not use (21 atoms): 13 s on 4 vCPUs (AMD EPYC).", "r²SCAN single point, 16 runs (spin-polarised): from 9 s (21 atoms, 36 k-points, light settings) to 58 s (42 atoms, 16 k-points, light settings) on 16 vCPUs, summing to 5.6 min.", "r²SCAN relaxation (21 atoms, 30 k-points, spin-polarised, 6 steps): 20 s on 16 vCPUs (AMD EPYC).", "r²SCAN single point with band energies, 2 runs (42 atoms, 48 k-points, spin-polarised): 95 s (bands at 37 k-points) and 2.0 min (bands at 76 k-points) on 16 vCPUs (AMD EPYC).", "Together these used 2.5 vCPU-hours."]}}